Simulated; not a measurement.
{"material": "amorphous Si₄₀La₃₇Al₂₃ oxide", "nominal_atomic_percent": {"Al": 8.52, "La": 13.7, "O": 62.96, "Si": 14.81}, "how_its_cells_were_made": "The learned potential PET-MAD-S 1.6 cooled 6 melts of about 99 atoms (starting temperature 3900 to 4400 K) at 85 to 96 K/ps, with its pressure corrected to DFT's, to 45% of their starting temperature, and then to 300 K in a few ps. VASP, in r²SCAN+rVV10 without spin, then relaxed each glass's atoms and volume at 0 K. Springs kept the hot anions from pairing. So fast a quench leaves more disorder than a real glass has, and the composition may really crystallise or unmix.", "cell": "Number 1 of 6. One cell's values scatter about the glass's.", "atoms_in_the_cell": {"Al": 8, "La": 14, "O": 63, "Si": 15}, "structure": {"method": "A learned potential's quench, last relaxed in r²SCAN+rVV10 by our DFT code.", "cubic_cell_side_angstrom": 11.165, "positions_angstrom": {"Al": [[9.62, 11.06, 8.99], [4.43, 0.79, 5.48], [7.75, 8.13, 3.27], [7.22, 4.36, 2.7], [0.83, 4.62, 4.48], [9.87, 4.57, 2.0], [6.84, 6.08, 5.25], [10.54, 7.72, 2.37]], "La": [[1.19, 1.58, 3.59], [2.19, 9.97, 6.53], [5.29, 4.6, 10.99], [9.29, 8.45, 6.27], [4.75, 1.35, 9.05], [4.2, 4.06, 3.56], [8.63, 7.0, 11.0], [8.24, 2.89, 8.97], [3.96, 9.71, 3.16], [0.96, 6.0, 7.82], [1.13, 2.16, 8.29], [7.19, 1.3, 1.14], [4.13, 8.27, 9.85], [2.0, 6.19, 1.08]], "O": [[10.96, 10.7, 0.96], [10.56, 10.33, 5.9], [0.84, 8.4, 1.6], [7.61, 8.91, 10.45], [2.99, 3.51, 1.4], [5.71, 10.38, 9.41], [5.44, 7.09, 5.56], [9.88, 1.64, 4.91], [3.78, 0.76, 7.08], [3.7, 6.16, 7.4], [8.11, 0.33, 9.97], [2.31, 8.67, 4.44], [7.86, 9.63, 4.2], [4.95, 4.16, 6.33], [7.43, 5.2, 9.47], [10.58, 3.85, 8.87], [6.48, 2.5, 10.42], [10.58, 1.17, 10.04], [3.08, 0.37, 4.47], [10.97, 6.14, 10.09], [5.96, 7.1, 8.22], [4.0, 8.3, 1.19], [6.08, 7.88, 2.75], [8.21, 5.4, 1.78], [10.83, 7.96, 4.06], [2.15, 10.75, 2.11], [0.78, 7.75, 6.27], [6.09, 10.78, 2.47], [8.59, 3.33, 3.17], [8.12, 7.08, 4.64], [5.59, 10.7, 5.02], [7.71, 3.03, 5.63], [2.17, 3.41, 4.41], [1.81, 8.39, 8.7], [9.85, 1.11, 7.61], [4.64, 3.96, 8.89], [10.76, 6.12, 1.71], [6.02, 3.36, 1.9], [8.93, 8.2, 1.98], [9.81, 4.01, 0.25], [8.68, 7.14, 8.19], [8.26, 10.03, 8.06], [6.02, 6.85, 0.24], [7.6, 1.06, 3.86], [4.12, 8.73, 7.3], [0.85, 1.91, 1.01], [1.65, 6.17, 4.0], [5.32, 2.21, 4.97], [1.23, 4.09, 10.77], [2.74, 2.02, 10.27], [4.37, 5.89, 2.04], [9.39, 1.5, 1.33], [10.64, 9.65, 9.35], [3.33, 6.25, 10.46], [0.15, 4.96, 6.03], [6.37, 4.9, 4.09], [1.56, 10.99, 8.55], [1.89, 9.74, 10.82], [2.42, 3.98, 7.55], [11.12, 3.91, 3.11], [7.31, 5.35, 6.8], [6.38, 2.24, 7.55], [0.88, 1.23, 6.11]], "Si": [[1.13, 7.58, 4.67], [1.09, 9.66, 9.37], [8.48, 2.3, 4.41], [10.85, 4.55, 10.31], [5.19, 7.23, 1.57], [6.14, 2.99, 6.15], [3.93, 4.52, 7.58], [6.8, 10.81, 3.94], [2.04, 2.82, 0.3], [7.32, 10.1, 9.42], [4.82, 7.33, 7.0], [1.2, 9.91, 1.13], [10.5, 0.74, 6.15], [7.38, 6.19, 8.17], [10.67, 1.07, 0.49]]}}, "density": {"method": "The volume that VASP's r²SCAN+rVV10 gave after the learned potential's quench.", "known_error": "It was 4% from the measured density (root mean square) in 45 oxide glasses and dense films.", "g_per_cm3": 4.28}, "thermal_conductivity": {"method": "Calculated by the harmonic theory of Allen and Feldman, in r²SCAN+rVV10 without spin, by our plane-wave PAW DFT code. That relaxed the cell's atoms again at its volume, to 0.003 eV/Å, and found its force constants by perturbation theory, at 500 eV and Γ. They were interpolated to 4×4×4 wavevectors, with the long-ranged forces of the Born charges. A mode's diffusivity sums its couplings to the others by the heat flux, and we gave that sum's delta function a Gaussian's standard deviation of 1.2 meV, which is four spacings of the lower half of the modes. The modes have Bose–Einstein statistics, and the structure is frozen at every temperature. Anharmonicity, the long free paths of sound waves, any electrons' heat and a film's interfaces are left out.", "known_error": "It usually reads low, and it failed its check on films. For about 55 bulk oxide glasses at room temperature, it gave a median 0.8 of the measured value, and 0.65 to 1.1 for eight in ten. About a quarter of those were measured as diffusivities, which we multiplied by our own heat capacities. For 19 oxide and nitride films the median was 0.8 too, but that range was 0.5 to 1.6, and it predicted the changes between one laboratory's films no better than assuming none. In–Zn and In–Ga–Zn oxides read 0.45 to 0.75, and no oxide of Hf or Zr could be checked. Other temperatures are nearly unchecked, and the cold values can be much lower still, as Si₃N₄'s was at 100 K.", "at_300_k_w_per_m_k": 0.663, "along_x_y_and_z_at_300_k_w_per_m_k": [0.623, 0.686, 0.679], "by_temperature_w_per_m_k": {"100 K": 0.365, "150 K": 0.484, "200 K": 0.565, "250 K": 0.622, "300 K": 0.663, "400 K": 0.717, "500 K": 0.749, "600 K": 0.77}}, "dielectric_response": {"method": "Perturbation theory in r²SCAN+rVV10 by our DFT code, on a shifted 2×2×2 mesh, with the ions' part from the harmonic modes at Γ. One soft mode can dominate that part in a cell.", "known_error": "These weren't themselves checked against measurements. In 356 oxide cells both constants were a median 2% above those of a method in VASP, whose static constant erred by about 25% against measured oxides. That one was 1.6 to 1.8 times too high for five of nine films with much La or Zr, and only 0.4 to 0.6 of the four highest measured constants, those of Nb₂O₅, SrTa₂O₆, LaLuO₃ and a bismuth borate.", "electronic_dielectric_constant": 3.13, "static_dielectric_constant": 12.7, "mean_born_charges_e": {"Al": 2.69, "La": 4.0, "O": -1.99, "Si": 3.19}}, "run_times": ["r²SCAN+rVV10 relaxation, perturbation theory with a field and Allen–Feldman sums in our DFT code (100 atoms): 469 s on 16 vCPUs (AMD EPYC)."]}